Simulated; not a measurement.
{"formula": "CsDy2Cu3S5", "space_group": "Cmcm", "property": "infrared spectrum", "method": {"name": "r²SCAN, from the harmonic vibrations at Γ and the Born charges", "program": "our DFT code", "known_error": "In our tests of r²SCAN on 200 measured infrared and Raman lines of 41 crystals, half of the frequencies were within 1.6% and nine in ten within 7%, soft ones worst, but no intensity was compared with a measurement; none of those tests used our PAW files with 4f in the core."}, "notes": ["By symmetry, the optical modes are 11Ag + 7B1g + 4B2g + 11B3g, seen in Raman spectra alone; 10B1u + 10B2u + 6B3u, seen in infrared spectra alone; and 4Au, seen in neither.", "Only a few kinds of bond are examined in naming a mode's motion, so it may also stretch others.", "The lines are at their harmonic, transverse frequencies, and a negative one is imaginary. Stability away from Γ wasn't calculated. Intensities are areas, averaged over directions and for a mole of the formula as it's written. A relative one has the largest as 100, and is null where symmetry forbids the line. Brackets give the direction of the field that is absorbed. Only the main shares of the kinetic energy are given.", "The remaining notes are on the crystal's structure and ground state.", "Dy is calculated as trivalent, with its 4f electrons held in the core, so their moment and levels are left out. Its PAW file is pslibrary's, regenerated with an added f projector that was set by agreement with VASP.", "r²SCAN puts Cu's and Ag's filled d levels too high, so such a compound's gap is typically 0.6 to 1.1 eV too narrow, and can close."], "caution": "Some of these results are doubtful; see the notes after them.", "structure": {"cell": {"a": 3.949, "b": 14.008, "c": 16.821}, "sites": [["Cs", "4c", 0, 0.0629, 0.25], ["Dy", "8f", 0, 0.1926, 0.5917], ["Cu", "4c", 0, 0.3421, 0.25], ["Cu", "8f", 0, 0.4168, 0.5356], ["S", "4c", 0, 0.7698, 0.25], ["S", "8f", 0, 0.1683, 0.0679], ["S", "8f", 0, 0.4379, 0.1076]], "relaxed_in": "r²SCAN", "starting_structure": "a measured one from the Crystallography Open Database"}, "values": {"infrared_active_lines": 26, "strongest_line_cm-1": null, "as_calculated_for_the_unstable_structure": {"strongest_line_cm-1": 204, "its_intensity_km_per_mol": 957, "total_intensity_km_per_mol": 3253, "highest_polar_longitudinal_frequency_cm-1": 352, "lines": [{"frequency_cm-1": -64, "symmetry": "B1u (∥ c)", "relative_intensity": 9, "raman_active": false, "kinetic_energy": "Cu 84%"}, {"frequency_cm-1": -46, "symmetry": "B3g", "relative_intensity": null, "raman_active": true, "kinetic_energy": "Cu 94%"}, {"frequency_cm-1": 36, "symmetry": "Au", "relative_intensity": null, "raman_active": false, "kinetic_energy": "Dy 57%, Cu 24%, S 19%"}, {"frequency_cm-1": 42, "symmetry": "B1u (∥ c)", "relative_intensity": 0, "raman_active": false, "kinetic_energy": "Dy 47%, Cu 36%, S 18%"}, {"frequency_cm-1": 44, "symmetry": "B1g", "relative_intensity": null, "raman_active": true, "kinetic_energy": "Cs 73%"}, {"frequency_cm-1": 49, "symmetry": "Ag", "relative_intensity": null, "raman_active": true, "kinetic_energy": "Cs 51%, Cu 27%"}, {"frequency_cm-1": 55, "symmetry": "B3u (∥ a)", "relative_intensity": 0, "raman_active": false, "kinetic_energy": "Cs 77%"}, {"frequency_cm-1": 56, "symmetry": "B2u (∥ b)", "relative_intensity": 0, "raman_active": false, "kinetic_energy": "Cu 41%, Dy 29%, S 18%"}, {"frequency_cm-1": 65, "symmetry": "B2u (∥ b)", "relative_intensity": 0, "raman_active": false, "kinetic_energy": "Cu 52%, Cs 25%"}, {"frequency_cm-1": 69, "symmetry": "B1g", "relative_intensity": null, "raman_active": true, "kinetic_energy": "Dy 54%, Cs 22%, Cu 15%"}, {"frequency_cm-1": 70, "symmetry": "B2g", "relative_intensity": null, "raman_active": true, "kinetic_energy": "Dy 76%"}, {"frequency_cm-1": 71, "symmetry": "B3g", "relative_intensity": null, "raman_active": true, "kinetic_energy": "Dy 60%, Cs 26%"}, {"frequency_cm-1": 76, "symmetry": "Ag", "relative_intensity": null, "raman_active": true, "kinetic_energy": "Dy 57%, Cu 25%"}, {"frequency_cm-1": 79, "symmetry": "B3g", "relative_intensity": null, "raman_active": true, "kinetic_energy": "Cs 61%, Dy 17%"}, {"frequency_cm-1": 80, "symmetry": "B1g", "relative_intensity": null, "raman_active": true, "kinetic_energy": "Cu 87%"}, {"frequency_cm-1": 81, "symmetry": "B2g", "relative_intensity": null, "raman_active": true, "kinetic_energy": "Cu 79%, Dy 15%"}, {"frequency_cm-1": 83, "symmetry": "B1u (∥ c)", "relative_intensity": 0, "raman_active": false, "kinetic_energy": "Cu 47%, Dy 40%"}, {"frequency_cm-1": 83, "symmetry": "B3u (∥ a)", "relative_intensity": 3, "raman_active": false, "kinetic_energy": "Cu 60%, S 23%"}, {"frequency_cm-1": 85, "symmetry": "B1g", "relative_intensity": null, "raman_active": true, "kinetic_energy": "Cu 54%, Dy 24%, S 19%"}, {"frequency_cm-1": 86, "symmetry": "Au", "relative_intensity": null, "raman_active": false, "kinetic_energy": "Cu 67%, Dy 29%"}, {"frequency_cm-1": 86, "symmetry": "B3u (∥ a)", "relative_intensity": 2, "raman_active": false, "kinetic_energy": "Cu 71%, Dy 23%"}, {"frequency_cm-1": 88, "symmetry": "B1u (∥ c)", "relative_intensity": 3, "raman_active": false, "kinetic_energy": "Cs 70%, Cu 24%"}, {"frequency_cm-1": 90, "symmetry": "B2u (∥ b)", "relative_intensity": 0, "raman_active": false, "kinetic_energy": "Cu 44%, Cs 30%, Dy 24%"}, {"frequency_cm-1": 91, "symmetry": "Ag", "relative_intensity": null, "raman_active": true, "kinetic_energy": "Cu 81%"}, {"frequency_cm-1": 92, "symmetry": "B3g", "relative_intensity": null, "raman_active": true, "kinetic_energy": "Cu 86%"}, {"frequency_cm-1": 98, "symmetry": "Ag", "relative_intensity": null, "raman_active": true, "kinetic_energy": "Cu 64%, Cs 29%"}, {"frequency_cm-1": 101, "symmetry": "B2u (∥ b)", "relative_intensity": 3, "raman_active": false, "kinetic_energy": "Cu 52%, Dy 24%"}, {"frequency_cm-1": 103, "symmetry": "B3g", "relative_intensity": null, "raman_active": true, "kinetic_energy": "Dy 71%, Cu 16%"}, {"frequency_cm-1": 120, "symmetry": "Ag", "relative_intensity": null, "raman_active": true, "kinetic_energy": "Dy 77%"}, {"frequency_cm-1": 122, "symmetry": "B1u (∥ c)", "relative_intensity": 2, "raman_active": false, "kinetic_energy": "Cu 62%, Dy 26%"}, {"frequency_cm-1": 128, "symmetry": "B2u (∥ b)", "relative_intensity": 2, "raman_active": false, "kinetic_energy": "Cu 61%, Dy 28%"}, {"frequency_cm-1": 128, "symmetry": "B3g", "relative_intensity": null, "raman_active": true, "kinetic_energy": "Cu 68%, Dy 20%"}, {"frequency_cm-1": 129, "symmetry": "Ag", "relative_intensity": null, "raman_active": true, "kinetic_energy": "Cu 64%, Dy 22%"}, {"frequency_cm-1": 180, "symmetry": "B1u (∥ c)", "relative_intensity": 69, "raman_active": false, "kinetic_energy": "S 69%, Cu 21%", "motion": "stretches Cu–S"}, {"frequency_cm-1": 194, "symmetry": "B2u (∥ b)", "relative_intensity": 0, "raman_active": false, "kinetic_energy": "S 82%", "motion": "stretches Cu–S"}, {"frequency_cm-1": 198, "symmetry": "Ag", "relative_intensity": null, "raman_active": true, "kinetic_energy": "S 70%, Cu 16%", "motion": "stretches Cu–S"}, {"frequency_cm-1": 204, "symmetry": "Au", "relative_intensity": null, "raman_active": false, "kinetic_energy": "S 82%"}, {"frequency_cm-1": 204, "symmetry": "B3u (∥ a)", "relative_intensity": 100, "raman_active": false, "kinetic_energy": "S 81%"}, {"frequency_cm-1": 213, "symmetry": "B3g", "relative_intensity": null, "raman_active": true, "kinetic_energy": "S 83%", "motion": "stretches Cu–S"}, {"frequency_cm-1": 217, "symmetry": "B1g", "relative_intensity": null, "raman_active": true, "kinetic_energy": "S 90%"}, {"frequency_cm-1": 217, "symmetry": "B2g", "relative_intensity": null, "raman_active": true, "kinetic_energy": "S 90%"}, {"frequency_cm-1": 222, "symmetry": "B2u (∥ b)", "relative_intensity": 77, "raman_active": false, "kinetic_energy": "S 75%, Dy 21%"}, {"frequency_cm-1": 223, "symmetry": "B1u (∥ c)", "relative_intensity": 5, "raman_active": false, "kinetic_energy": "S 79%, Dy 20%"}, {"frequency_cm-1": 234, "symmetry": "Ag", "relative_intensity": null, "raman_active": true, "kinetic_energy": "S 89%"}, {"frequency_cm-1": 240, "symmetry": "B3g", "relative_intensity": null, "raman_active": true, "kinetic_energy": "S 88%"}, {"frequency_cm-1": 247, "symmetry": "B2u (∥ b)", "relative_intensity": 0, "raman_active": false, "kinetic_energy": "S 89%", "motion": "stretches Cu–S"}, {"frequency_cm-1": 247, "symmetry": "Ag", "relative_intensity": null, "raman_active": true, "kinetic_energy": "S 87%"}, {"frequency_cm-1": 249, "symmetry": "B2g", "relative_intensity": null, "raman_active": true, "kinetic_energy": "S 94%", "motion": "stretches Cu–S"}, {"frequency_cm-1": 249, "symmetry": "B1g", "relative_intensity": null, "raman_active": true, "kinetic_energy": "S 94%", "motion": "stretches Cu–S"}, {"frequency_cm-1": 251, "symmetry": "Au", "relative_intensity": null, "raman_active": false, "kinetic_energy": "S 95%", "motion": "stretches Cu–S"}, {"frequency_cm-1": 251, "symmetry": "B3u (∥ a)", "relative_intensity": 5, "raman_active": false, "kinetic_energy": "S 95%", "motion": "stretches Cu–S"}, {"frequency_cm-1": 258, "symmetry": "B1u (∥ c)", "relative_intensity": 35, "raman_active": false, "kinetic_energy": "S 91%"}, {"frequency_cm-1": 266, "symmetry": "B3g", "relative_intensity": null, "raman_active": true, "kinetic_energy": "S 97%"}, {"frequency_cm-1": 266, "symmetry": "Ag", "relative_intensity": null, "raman_active": true, "kinetic_energy": "S 98%"}, {"frequency_cm-1": 281, "symmetry": "B2u (∥ b)", "relative_intensity": 2, "raman_active": false, "kinetic_energy": "S 88%"}, {"frequency_cm-1": 281, "symmetry": "B1u (∥ c)", "relative_intensity": 7, "raman_active": false, "kinetic_energy": "S 98%"}, {"frequency_cm-1": 293, "symmetry": "B3g", "relative_intensity": null, "raman_active": true, "kinetic_energy": "S 95%"}, {"frequency_cm-1": 302, "symmetry": "B2u (∥ b)", "relative_intensity": 3, "raman_active": false, "kinetic_energy": "S 97%"}, {"frequency_cm-1": 302, "symmetry": "Ag", "relative_intensity": null, "raman_active": true, "kinetic_energy": "S 97%", "motion": "stretches Cu–S"}, {"frequency_cm-1": 316, "symmetry": "B1u (∥ c)", "relative_intensity": 6, "raman_active": false, "kinetic_energy": "S 99%"}, {"frequency_cm-1": 324, "symmetry": "B3g", "relative_intensity": null, "raman_active": true, "kinetic_energy": "S 95%"}, {"frequency_cm-1": 349, "symmetry": "B3u (∥ a)", "relative_intensity": 4, "raman_active": false, "kinetic_energy": "S 73%, Cu 27%", "motion": "stretches Cu–S"}, {"frequency_cm-1": 349, "symmetry": "B1g", "relative_intensity": null, "raman_active": true, "kinetic_energy": "S 73%, Cu 27%", "motion": "stretches Cu–S"}]}}, "ground_state": {"method": "r²SCAN", "program": "our DFT code", "energy_above_hull_meV_per_atom": 0, "magnetic_order_without_4f_moments": "none"}, "notes_on_the_results": {"notes": ["No line or strength counts as a value, since the structure is unstable.", "The Born charges, as means over directions and each element's atoms, are 1.47 for Cs, 3.95 for Dy, 0.70 for Cu and −2.29 for S. A line's dipole needn't follow from the mean Born charges, since their principal values run from 1.05 to 1.75 for Cs, from 0.37 to 1.22 for Cu and from −3.86 to −1.37 for S.", "An imaginary frequency means that in r²SCAN the crystal would distort along that vibration. Moving the atoms along the vibration at 64i cm⁻¹ would lower the space group to Cmc2_1."]}, "run_times": {"this_property": ["Our DFT code, r²SCAN DFPT Γ-point phonons, permittivity and Born charges with their ground state (22 atoms, 48 k-points, 336-point k-mesh for the field's response in a reduced basis): 34 min on 16 vCPUs (AMD EPYC)."]}}